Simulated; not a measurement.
{"formula": "In2TiO5", "space_group": "Cmcm", "property": "electronic permittivity and Born charges", "method": {"name": "HSE06 perturbation theory, with the ions held, on the structure from r²SCAN", "program": "dft", "known_error": "In our tests of HSE06 on 19 crystals without moments, the electronic permittivity was typically 2% from the measured one, and at worst 35% too low."}, "notes": ["The indices and the reflectance, at normal incidence, hold well below the gap and above the vibrations, and the polarisability is by Clausius and Mossotti's relation. A single permittivity is a mean over directions, and the single index and the reflectance follow from the mean electronic permittivity. The principal indices are listed lowest first, and the birefringence is their spread.", "Tensors have x along a and y in the plane of a and b, and a Born tensor is that of the atom at its site's listed position, with a row for each direction of the field. An element's sites are numbered in the structure's order.", "The structure's stability wasn't tested in HSE06.", "The remaining notes are on the crystal's structure and ground state.", "In a wide-gap oxide of Ti, V, Nb, Ta, Mo or W, the gap in r²SCAN is typically 0 to 15% below the measured edge of absorption, by our tests."], "caution": "The crystal's structure or ground state is in some doubt; see the notes after the results.", "values": {"electronic_permittivity": 4.1, "refractive_index": 2.02, "principal_refractive_indices": [2.003, 2.013, 2.056], "birefringence": 0.053, "reflectance_below_the_gap": 0.115, "electronic_polarisability_Å3_per_formula_unit": 12.9, "electronic_permittivity_tensor": [[4.01, 0, 0], [0, 4.05, 0], [0, 0, 4.23]], "born_charges_e": [{"site": "In", "mean": 3.44, "tensor": [[3.2, 0, 0], [0, 3.54, 0.07], [0, -0.02, 3.6]]}, {"site": "Ti", "mean": 5.2, "tensor": [[4.98, 0, 0], [0, 4.74, 0], [0, 0, 5.89]]}, {"site": "O1", "mean": -2.51, "tensor": [[-4.16, 0, 0], [0, -1.51, 0], [0, 0, -1.86]]}, {"site": "O2", "mean": -2.48, "tensor": [[-1.07, 0, 0], [0, -3.1, -1.05], [0, -1.31, -3.25]]}, {"site": "O3", "mean": -2.31, "tensor": [[-2.54, 0, 0], [0, -2.04, 0.53], [0, 0.3, -2.36]]}]}, "structure": {"cell": {"a": 3.903, "b": 10.607, "c": 10.314}, "sites": [["In", "8f", 0, 0.1411, 0.0684], ["Ti", "4c", 0, 0.829, 0.25], ["O", "4c", 0, 0.2719, 0.25], ["O", "8f", 0, 0.05, 0.6221], ["O", "8f", 0, 0.2974, 0.5892]], "relaxed_in": "r²SCAN", "starting_structure": "a calculated one from the Open Quantum Materials Database"}, "ground_state": {"method": "r²SCAN", "program": "dft", "energy_above_hull_meV_per_atom": 66, "magnetic_order": "none"}, "notes_on_the_results": {"notes": ["The remaining notes are on the crystal's structure and ground state.", "Another structure of this formula, one from the Materials Project in space group Pnma, lies 65 meV per atom below the crystal."]}, "run_times": {"this_property": ["HSE06 single point (16 atoms, 12 k-points): 10 s on 16 vCPUs (AMD EPYC).", "HSE06 DFPT permittivity and Born charges with their ground state (16 atoms, 12 k-points, further k-points of its own for the field's response): 40 s on 16 vCPUs (AMD EPYC).", "Together these used 13 vCPU-minutes."]}}